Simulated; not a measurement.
{"formula": "Sc2IrSi3", "space_group": "Cm", "property": "electric field gradients and quadrupole couplings", "method": {"name": "r²SCAN", "program": "dft", "known_error": "These runs use's own PAW data, which differ from the ground state's."}, "notes": ["The gradients are for atoms at rest. Vzz is the tensor's principal value of largest size. A coupling is the size of eQVzz/h, for the isotope's tabulated quadrupole moment Q (Stone, IAEA, INDC(NDS)-0833, 2021). A site's number counts its element's sites in the structure's order.", "Spin–orbit coupling is left out, which can move the gradients at and beside Ir. In our tests it moved some heavy elements' by next to nothing, and Bi's in Bi₂Se₃ by over half."], "caution": "Some of these results are doubtful; see the notes after them.", "structure": {"cell": {"a": 9.58, "b": 4.123, "c": 6.468, "beta": 130.31}, "sites": [["Sc", "2a", 0, 0, 0], ["Sc", "2a", 0.1118, 0, 0.6091], ["Ir", "2a", 0.3826, 0, 0.5689], ["Si", "2a", 0.3864, 0, 0.1958], ["Si", "2a", 0.692, 0, 0.9659], ["Si", "2a", 0.7202, 0, 0.3948]], "relaxed_in": "r²SCAN", "starting_structure": "a calculated one from the Alexandria database"}, "values": {"sites": {"Sc1": {"Vzz_1e21_V_per_m2": -1.71, "asymmetry": 0.01, "isotope": "45Sc", "quadrupole_coupling_size_MHz": 9.1, "highest_NQR_line_MHz": 1.95}, "Sc2": {"Vzz_1e21_V_per_m2": -3.99, "asymmetry": 0.65, "isotope": "45Sc", "quadrupole_coupling_size_MHz": 21.2, "highest_NQR_line_MHz": 4.34}, "Ir": {"Vzz_1e21_V_per_m2": -10.2, "asymmetry": 0.84, "Vzz_axis": "along b", "isotope": "191Ir", "quadrupole_coupling_size_MHz": 201, "highest_NQR_line_MHz": 111}, "Si1": {"Vzz_1e21_V_per_m2": -2.5, "asymmetry": 0.46}, "Si2": {"Vzz_1e21_V_per_m2": 2.25, "asymmetry": 0.94}, "Si3": {"Vzz_1e21_V_per_m2": 5.42, "asymmetry": 0.91}}}, "ground_state": {"method": "r²SCAN", "program": "dft", "energy_above_hull_meV_per_atom": 80, "magnetic_order": "none"}, "notes_on_the_results": {"notes": ["By Löwdin's projections in the DFT code, Ir's d orbitals hold 8.16 electrons, and dxy + dx²−y² − (dxz + dyz)/2 − dz² is −0.01, with z along the axis of Vzz. These counts move charge from anions to cations, so they compare only between sites with like neighbours, and to about 0.03 electron. A positive imbalance makes Vzz more positive, but uneven p orbitals, which aren't counted, often outweigh it.", "The gradient at Ir is less sure than the known error says.", "At Sc1, Sc2, Si1, Si2 and Si3, a coarser mesh of k-points may change the gradient by up to a quarter, or by 0.04 × 10²¹ V/m² where it is small.", "Where the asymmetry is near 1, Vzz's sign and axis say little."]}, "run_times": {"this_property": ["r²SCAN single point with electric field gradients (6 atoms, 4,400 k-points): 1.9 min on 4 vCPUs (Intel Xeon).", "r²SCAN single point with electric field gradients on a coarser k-mesh as a check (6 atoms, 2,112 k-points): 48 s on 4 vCPUs (Intel Xeon).", "r²SCAN single point (6 atoms, 1,008 k-points): 37 s on 4 vCPUs (AMD EPYC).", "Together these used 13 vCPU-minutes."]}}